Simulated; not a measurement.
{"formula": "RbTaO3", "space_group": "C2/m", "property": "point defect", "of": {"defect": "Pm on Rb's site", "site": ["Rb", "4i", 0.3382, 0, 0.2608]}, "method": {"name": "HSE06 supercell at one k-point, with the atoms held where r²SCAN left them after a search in PBEsol, and corrected for its size, with the 4f electrons of Pm held in the core, as many as Pm³⁺ has", "program": "VASP 6.6.1, with our DFT code for the band gap and the permittivities, and pydefect 0.10.1 for the correction", "known_error": "This sort of defect wasn't checked systematically, but donors' levels deeper than 0.1 eV were 0.3 eV from measured ones on average, and anion vacancies' 0.5 eV; any level at which the 4f shell of Pm gains or loses an electron is missing, and so is any charge that needs one."}, "notes": ["Charges from +2 to 0 were calculated, in a supercell of 60 atoms whose images lie 9.6 Å apart. There, at one mean-value k-point, away from Γ, VASP relaxed eleven defect structures with PBEsol, and then, with r²SCAN, the best at each charge that the defect held. A relaxation stops, often at its first step in the second functional, once it is predicted to gain under 4 meV more in the first or 8 meV in the second, and that gain is counted. One that runs out of steps may have up to 50 meV left. The size correction (after Kumagai and Oba) uses a static permittivity of 8 to 22 by axis. Of two sites it is on the one that is lowest at a charge of +2, by 1.30 eV in PBEsol. Its other charges were started only there, and on another site its levels may differ.", "The 4f electrons of Pm are held in the core, so any band edge, level or trapping that they would bring is left out.", "Only the nearest neighbours are listed, so longer bonds may be left out.", "In such a compound of Ta, HSE06's gap may be too wide as well as too narrow, and the levels' depths err with it.", "The remaining notes are on the crystal's structure and ground state.", "In a wide-gap oxide of Ti, V, Nb, Ta, Mo or W, the gap in r²SCAN is typically 0 to 15% below the measured edge of absorption, by our tests."], "caution": "Some of these results are doubtful; see the notes after them.", "structure": {"cell": {"a": 9.614, "b": 8.52, "c": 8.169, "beta": 95.06}, "sites": [["Rb", "4g", 0, 0.234, 0], ["Rb", "4i", 0.3382, 0, 0.2608], ["Ta", "4h", 0, 0.1894, 0.5], ["Ta", "4i", 0.2604, 0, 0.6959], ["O", "4i", 0.1227, 0, 0.448], ["O", "4i", 0.3315, 0, 0.909], ["O", "8j", 0.1135, 0.34, 0.3977], ["O", "8j", 0.1197, 0.1672, 0.7111]], "relaxed_in": "r²SCAN", "starting_structure": "a measured one from the Crystallography Open Database"}, "values": {"host_band_gap_eV": 5.13, "stable_charges": null, "transition_levels": [{"charges": "+2/+1", "above_valence_band_eV": null, "below_conduction_band_eV": null}, {"charges": "+1/0", "above_valence_band_eV": null, "below_conduction_band_eV": null}]}, "ground_state": {"method": "r²SCAN", "program": "our DFT code", "energy_above_hull_meV_per_atom": 0, "magnetic_order": "none"}, "notes_on_the_results": {"notes": ["VASP then ran HSE06 on two of the defect's structures and on the perfect cell, with the atoms held. Those are the states that were stable in r²SCAN or might become so, and the hybrid hasn't tested any other charge. The valence-band top is the perfect cell's highest level, moved by r²SCAN's step from its k-point to the true top, and the gap of 5.1 eV is HSE06's by our DFT code. These values leave out spin–orbit coupling, which narrows the ground state's gap by 0.03 eV.", "As the Fermi level rises through the gap, the defect's charge seems to go from +2 to +1, then 0. (+2/+1) isn't settled: at a charge of +1, the study in r²SCAN, with self-interaction taken out, traps its electron, and the hybrid binds it less than that study does, and by under 0.6 eV if at all, on a structure from that study. (+1/0) isn't settled: at a charge of +1, the study in r²SCAN, with self-interaction taken out, traps its electron, and the hybrid binds it less than that study does, and by under 0.6 eV if at all, on a structure from that study. It isn't known whether the defect can turn negative.", "Counting from the valence-band top, the study from r²SCAN's energies, in the same gap, has (+2/+1) at 4.44 eV; (+1/0) not settled. That study's energy at a charge of +1 isn't plain r²SCAN's, whose self-interaction tends to spread a carrier. The trapped electron's energy is taken from its orbital, as calculated in the same structure without that carrier. Not all of that study's levels are settled.", "At a charge of +2, it has 7 O at 2.39 to 2.64 Å, where Rb had 8 O at 2.68 to 3.10 Å (of which 1 O is now 3.46 Å away), and lies 0.8 Å off the site.", "With self-interaction taken out, the study in r²SCAN traps an electron 0.69 eV from the conduction-band bottom, at a charge of +1. Methods can differ by half an eV or more on such a carrier, even on one structure.", "These further numbers aren't settled. A state at a charge of +1 isn't counted, since a carrier is bound less than in r²SCAN with its self-interaction taken out. If it is counted, then by HSE06's own states, at +2 and +1, (+2/+1) lies 0.34 eV below the conduction-band bottom."]}, "run_times": {"this_property": ["Our DFT code, r²SCAN single point (20 atoms, 32 k-points): 14 s on 4 vCPUs (Intel Xeon 6975P-C).", "Our DFT code, HSE06 single point with band energies (20 atoms, 18 k-points, bands at 4 k-points): 80 s on 16 vCPUs (AMD EPYC).", "Our DFT code, r²SCAN single point with band energies (20 atoms, 75 k-points, bands at 4 k-points): 17 s on 4 vCPUs (Intel Xeon Platinum 8488C).", "Our DFT code, r²SCAN DFPT Γ-point phonons, permittivity and Born charges with their ground state (20 atoms, 32 k-points, further k-points of its own for the field's response): 31 s on 16 vCPUs (AMD EPYC).", "pydefect, finite-size charge corrections, 17 runs: 2 to 4 s each on 4 vCPUs, summing to 50 s.", "Its runs, timed or not, include those on the perfect crystal, and the semilocal search for the defect's structures."]}}